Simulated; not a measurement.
{"formula": "CaY2Co", "space_group": "P4/mmm", "property": "electric field gradients and quadrupole couplings", "method": {"name": "r²SCAN", "program": "dft", "known_error": "In our tests on 74 crystals, none a known magnet or with a U, 83 quadrupole couplings lay typically 10% from the measured ones, but small ones can be far off, and in four salts with nearly degenerate d orbitals Fe's Mössbauer splittings were mostly 1.6 to 3 times too large."}, "notes": ["The gradients are those of the magnetic state, whose order, uneven filling of the orbitals or slight distortion can give a site a gradient or an asymmetry that the structure's symmetry forbids.", "The remaining notes are on the crystal's structure and ground state.", "r²SCAN puts the magnetic metals Cr, Fe and Co too low in energy beside many of their compounds, so one that has been made can seem unstable, most of all where that element is among its competing phases.", "r²SCAN can give a metal moments that are too large, or that the real one lacks, and can choose the wrong order."], "caution": "Some of these results are doubtful; see the notes after them.", "structure": {"cell": {"a": 3.475, "c": 9.352}, "sites": [["Ca", "1a", 0, 0, 0], ["Y", "2h", 0.5, 0.5, 0.3278], ["Co", "1b", 0, 0, 0.5]], "relaxed_in": "r²SCAN", "starting_structure": "a calculated one from the Alexandria database"}, "values": {"sites": null}, "ground_state": {"method": "r²SCAN", "program": "dft", "energy_above_hull_meV_per_atom": 15, "magnetic_order": "antiferromagnetic"}, "notes_on_the_results": {"notes": ["The gradients are for atoms at rest. Vzz is the tensor's principal value of largest size, in 10²¹ V/m², and η its asymmetry. C_Q is the size of eQVzz/h, for ⁵⁹Co, which has spin 7/2 and Q = +420 mb (Stone, IAEA, INDC(NDS)-0833, 2021). None is given as a value, since a gradient at Co didn't settle.", "The gradient at Co didn't settle, since its Vzz of about +0.05 changes by 0.06 on a coarser mesh of k-points.", "Vzz at other sites: Ca −1.60 to −1.47, Y +0.71 to +0.83.", "At another element's site that isn't called unsure, a coarser mesh of k-points may change the gradient by up to a quarter, or by 0.04 × 10²¹ V/m² where it is small."]}, "run_times": {"this_property": ["r²SCAN single point with electric field gradients, 2 runs (16 atoms, spin-polarised): 62 s (196 k-points) and 94 s (450 k-points) on 16 vCPUs (Intel Xeon)."]}}